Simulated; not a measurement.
{"formula": "CaMn3Ga4O12", "space_group": "Im-3", "property": "plasma frequency and Fermi velocity", "method": {"name": "r²SCAN+U (U = 1.7 eV on Mn)", "program": "The DFT code and BoltzTraP2 26.3.1", "known_error": "In our tests on 28 metals, its plasma frequencies missed the measured ones by 13% in the median and were mostly too high, most of all in the magnets Fe and FeSn, at 1.7 and 2.6 times the measured."}, "notes": ["BoltzTraP2 interpolated the bands from 76 irreducible k-points. The sums over the Fermi surface are at 300 K, without spin–orbit coupling. The plasma frequency is Drude's, unscreened. All electrons are taken to have one mean free path λ, which isn't calculated. Correlations that make electrons heavier are left out.", "These figures depend on the U, and this method can leave a real Mott insulator metallic.", "These are the figures of the magnetic order that is given, and can change much with that order.", "The remaining notes are on the crystal's structure and ground state.", "r²SCAN+U can choose the wrong magnetic order, or give one to a crystal that really has none."], "caution": "The crystal's structure or ground state is in some doubt; see the notes after the results.", "values": {"plasma_frequency_eV": 1.26, "rms_fermi_velocity_1e5_m_per_s": 1.38, "resistivity_times_mean_free_path_1e-16_ohm_m2": 45.0, "spin_polarisation_of_current_percent": 100}, "structure": {"cell": {"a": 7.363}, "sites": [["Ca", "2a", 0, 0, 0], ["Mn", "6b", 0, 0.5, 0.5], ["Ga", "8c", 0.25, 0.25, 0.25], ["O", "24g", 0, 0.1775, 0.3114]], "relaxed_in": "r²SCAN+U (U = 1.7 eV on Mn)", "starting_structure": "a calculated one from the Alexandria database"}, "ground_state": {"method": "r²SCAN+U", "program": "dft", "energy_above_hull_meV_per_atom": 97, "magnetic_order": "ferromagnetic"}, "notes_on_the_results": {"notes": ["The mean plasma frequency is 1.26 eV for the majority spin and 0.00 eV for the minority spin, which add in squares. In these sums the two spins have 0.32 and 0.00 states per eV and atom. With one relaxation time, the current's spin polarisation is 100%, in favour of the majority spin.", "The remaining notes are on the crystal's structure and ground state.", "The ground state's Fermi level lies about 0.2 eV below a gap of about 2.7 eV, with 1 hole between them for every 20 atoms. A functional without exact exchange, or a high symmetry, can spread out a carrier that the real crystal traps.", "The crystal comes out as a metal with its U, which suits insulators: a U favours moments, and an order of charges or orbitals that would open a gap can be missed."]}, "run_times": {"this_property": ["r²SCAN+U single point with band energies, 3 runs (20 atoms, 8×8×8 k-mesh, spin-polarised): from 15 s (bands at 35 k-points) to 43 s (bands at 76 k-points) on 16 vCPUs, summing to 88 s.", "BoltzTraP2, band interpolation and Boltzmann transport, 2 runs (20 atoms, 12 bands): 8 s (35 irreducible k-points) and 8 s (76 irreducible k-points) on 4 vCPUs (AMD EPYC).", "Together these used 25 vCPU-minutes."]}}